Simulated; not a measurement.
{"formula": "ZrO2", "space_group": "P4_2/nmc", "property": "point defect", "of": {"defect": "interstitial Ti"}, "method": {"name": "HSE06 supercell at one k-point, with the atoms relaxed from where r²SCAN left them after a search in PBEsol, and corrected for its size, with r²SCAN's changes of energy in a larger supercell of 144 atoms", "program": "VASP 6.6.1, with our DFT code for the band gap and the permittivities, and pydefect 0.10.1 for the correction", "known_error": "Twelve levels of V to Ni in five semiconductors, none an oxide or halide, lay 0.2 eV too near the valence band on average and up to 0.75; those tests had no larger supercell and no relaxation in the hybrid. This method failed a later check on impurities of many sorts, though it would have passed without the cases in Ge. It missed 11 of 52 measured levels, and we allowed at most a fifth. With each missed one put at a band edge, it was off by 17% of the gap on average, and a guess of mid-gap by 24%. That leaves out 54 more, which it hadn't settled or hadn't been run for. Of the 33 in hosts other than Ge it missed 2, and was off by 9%, against that guess's 24%."}, "notes": ["Charges from +4 to 0 were calculated, in a supercell of 60 atoms whose images lie 9.6 Å apart. There, at one mean-value k-point, away from Γ, VASP relaxed 13 defect structures with PBEsol, and then, with r²SCAN, the best at each charge that the defect held. A relaxation stops, often at its first step in the second functional, once it is predicted to gain under 4 meV more in the first or 8 meV in the second, and that gain is counted. One that runs out of steps may have up to 50 meV left. The size correction (after Kumagai and Oba) uses a static permittivity of 18 to 75 by axis.", "Each charge's spin was chosen at a k-point that splits degenerate levels, and in PBEsol unless another came close there, so a higher one may be the true one. Only its likeliest places were calculated, so a lower one may have been missed. Only the nearest neighbours are listed, so longer bonds may be left out.", "The remaining notes are on the crystal's structure and ground state.", "The gap in r²SCAN is typically 20 to 30% too narrow, by our tests."], "caution": "Some of these results are doubtful; see the notes after them.", "structure": {"origin_choice": 2, "cell": {"a": 3.601, "c": 5.228}, "sites": [["Zr", "2a", 0.75, 0.25, 0.75], ["O", "4d", 0.25, 0.25, 0.0532]], "relaxed_in": "r²SCAN", "starting_structure": "a calculated one from the Materials Project"}, "values": {"host_band_gap_eV": 5.72, "stable_charges": [4, 2, 1, 0], "further_charges_may_be_stable": true, "transition_levels": [{"charges": "+4/+2", "above_valence_band_eV": 3.37, "below_conduction_band_eV": 2.34}, {"charges": "+2/+1", "above_valence_band_eV": 4.12, "below_conduction_band_eV": 1.6}, {"charges": "+1/0", "above_valence_band_eV": 4.4, "below_conduction_band_eV": 1.32}]}, "ground_state": {"method": "r²SCAN", "program": "our DFT code", "energy_above_hull_meV_per_atom": 27, "magnetic_order": "none"}, "notes_on_the_results": {"notes": ["VASP then relaxed the perfect cell and five of the defect's structures in HSE06, on the same lattice. The perfect cell's atoms hardly moved. The valence-band top is the perfect cell's highest level, moved by r²SCAN's step from its k-point to the true top. The gap of 5.72 eV is HSE06's by our DFT code on r²SCAN's structure, plus the 0.01 eV by which relaxing widened it at the cell's k-point.", "With r²SCAN, VASP also relaxed the states that are stable or nearly so in a larger supercell, of 144 atoms whose images lie 12.7 Å apart, and corrected them likewise. That changed their energies by −0.48 eV at +4, −0.20 eV at +3, −0.06 eV at +2, +0.11 eV at +1 and +0.13 eV at 0. HSE06 wasn't run in that cell, and its energies at those charges are given the same changes. A still larger cell might move a level by up to as much again, either way.", "As the Fermi level rises through the gap, the defect's charge goes from +4 to +2, then +1, then 0. (+4/+2) lies 3.37 eV above the valence-band top and 2.34 eV below the conduction-band bottom. It takes more than one electron at once, but there the charge +3 lies 0.01 eV higher, so near that a negative U isn't shown. (+2/+1) lies 4.12 eV above the valence-band top and 1.60 eV below the conduction-band bottom. (+1/0) lies 4.40 eV above the valence-band top and 1.32 eV below the conduction-band bottom. No negative state was found to be stable in the gap.", "Counting from the valence-band top, the study from r²SCAN's energies, in HSE06's gap of 5.71 eV on r²SCAN's structure, has (+4/+2) at 3.40 eV; (+2/+1) at 4.04 eV; (+1/0) at 4.22 eV.", "At a charge of +4, it has 5 O at 1.85 to 2.21 Å. At a charge of +2, with two unpaired electrons and 75% of the atoms' spin on one Ti, it has 8 O at 2.09 to 2.31 Å. At a charge of +1, with one unpaired electron and 76% of the atoms' spin on one Ti, it has 8 O at 2.13 to 2.29 Å. At a charge of 0, it has 8 O at 2.15 to 2.29 Å.", "The defect's own relaxation in HSE06 gained 0.02 eV at +4, 0.01 eV at +3, 0.01 eV at +2, 0.01 eV at +1 and 0.01 eV at 0.", "The following capture's numbers are only for information, and aren't settled, since one of its two states isn't counted as stable. At a charge of +2 the defect can capture a hole from the valence-band top, which frees 3.36 eV. The atoms then move, by 2.2 amu^½ Å in mass-weighted distance, and give 0.99 eV to phonons, so the emission peaks at 2.38 eV. Of that relaxation, 0.44 eV is the correction for the cell's size, mostly for the ions' polarisation beyond it. The motion and its forces are only those within the cell. By the forces that set off that motion, the phonons' mean energy is 63 meV, and so the Huang–Rhys factor is 16. That makes the band 0.59 eV wide at half its height in the cold, and 0.64 eV at 300 K. The two states' parabolas cross 1.4 eV up, which is the classical barrier to capture without light. Any error in HSE06's gap passes into these energies. This capture is at the level (+3/+2), 3.36 eV above the valence-band top and 2.35 eV below the conduction-band bottom. That isn't among the levels above, since the state at a charge of +3 misses being stable by 0.01 eV where it comes nearest. In that state, with one unpaired electron and 79% of the atoms' spin on one Ti, it has 8 O at 2.01 to 2.30 Å.", "Where Ti has a partly filled d or f shell, its levels are less sure, since its starting structures and spins come from semilocal functionals, and a hybrid too can misplace such a shell. No run was made at a negative charge, since the search stops where PBEsol shows no level of the defect's own for more electrons, so such a state isn't ruled out.", "HSE06 often makes so wide a gap too narrow, by a few tenths of an eV or, in the widest, by over 2 eV, so levels may lie further from one edge or both than is given, and one just inside the true gap may be missed.", "The functionals r²SCAN and HSE06 agree that this defect can turn positive (a donor level), and that it is stable at a charge of +4, +2, +1 and 0. A level counts here however deep it is, and needn't dope the crystal. Further charges may be stable in each. Of the levels that can be compared, (+1/0) differs most: r²SCAN and HSE06 put it 74% and 77% of the way up their gaps, and differ by 3% of the gap. These results aren't independent: the hybrid starts from r²SCAN's structures and spins and tries no other charge, and r²SCAN takes HSE06's band edges. The defect wasn't calculated in DD-RSH-CAM.", "Across a series of dopants between the atoms in this crystal, r²SCAN, HSE06 and DD-RSH-CAM mostly agree on the trend of the levels that all three give as values. Among 11 dopants, 33 pairs of those levels have the same charges and lie at least 5% of the gap apart in some functional, and all three put 28 of these pairs in the same order. That leaves out any level that one of them doesn't settle, on which they may agree less. On whether a dopant can turn positive, negative, both or neither anywhere in the gap, they agree for 10 of the 11 whose stable charges all three give.", "The remaining notes are on the crystal's structure and ground state.", "The crystal lies 27 meV per atom above another structure of this formula, a measured one (COD 2300296) in space group P2_1/c."]}, "run_times": {"this_property": ["Our DFT code, r²SCAN single point (6 atoms, 150 k-points): 6 s on 4 vCPUs (Intel Xeon).", "Our DFT code, HSE06 single point with band energies (6 atoms, 72 k-points, bands at 4 k-points): 11 s on 16 vCPUs (AMD EPYC).", "Our DFT code, r²SCAN single point with band energies (6 atoms, 256 k-points, bands at 4 k-points): 9 s on 4 vCPUs (Intel Xeon).", "Our DFT code, r²SCAN DFPT Γ-point phonons, permittivity and Born charges with their ground state (6 atoms, 150 k-points, further k-points of its own for the field's response): 19 s on 4 vCPUs (AMD EPYC).", "pydefect, finite-size charge corrections, 25 runs: 2 to 4 s each on 4 vCPUs, summing to 71 s.", "Its runs, timed or not, include those on the perfect crystal, and the semilocal search for the defect's structures."]}}